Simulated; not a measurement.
{"formula": "Ca2AlRuO6", "space_group": "C2/m", "property": "effective masses", "method": {"name": "r²SCAN without spin–orbit coupling or phonons, as the bare bands' conductivity masses, averaged over each edge's carriers at 300 K", "program": "The DFT code and BoltzTraP2 26.3.1", "known_error": "We have no test on magnets or on bands as narrow as its electrons' and holes', whose masses depend strongly on the functional, and whose real carriers often hop as small polarons."}, "notes": ["A carrier's mass is the harmonic mean over directions.", "The distance to the next band is the least at one k-point, among the states within 0.1 eV of the edge.", "The moments are held in their order, which a real crystal may have lost at 300 K. Another order, even of nearly the same energy, can halve or double a heavy mass.", "The magnetic cell is 4 times as large as the crystal's primitive cell. That folds the bands, so the next band can be the same one, brought from another wavevector.", "The remaining notes are on the crystal's structure and ground state.", "r²SCAN can choose the wrong magnetic order, or give one to a crystal that really has none."], "caution": "Some of these results are doubtful; see the notes after them.", "values": {"electron_mass_mₑ": 11, "electron_masses_by_direction_mₑ": {"at 4° from [10−1]": 7.4, "along b": 13, "at 24° from the normal to the ab plane": 20}, "electron_density_of_states_mass_mₑ": 10, "effective_density_of_conduction_states_at_300_K_per_cm3": 8.4e+20, "distance_to_the_next_conduction_band_of_its_spin_eV": 0.0, "hole_mass_mₑ": 5.9, "hole_masses_by_direction_mₑ": {"at 21° from [101]": 4.8, "at 14° from [10−1]": 5.8, "along b": 7.8}, "hole_density_of_states_mass_mₑ": 9.6, "effective_density_of_valence_states_at_300_K_per_cm3": 7.4e+20, "distance_to_the_next_valence_band_of_its_spin_eV": 0.0}, "structure": {"cell": {"a": 9.217, "b": 5.326, "c": 5.368, "beta": 125.58}, "sites": [["Ca", "4i", 0.2506, 0, 0.76], ["Al", "2a", 0, 0, 0], ["Ru", "2d", 0, 0.5, 0.5], ["O", "4i", 0.2467, 0, 0.3251], ["O", "8j", 0.0424, 0.2467, 0.7958]], "relaxed_in": "r²SCAN", "starting_structure": "a calculated one from the Alexandria database"}, "ground_state": {"method": "r²SCAN", "program": "dft", "energy_above_hull_meV_per_atom": 0, "magnetic_order": "antiferromagnetic"}, "notes_on_the_results": {"notes": ["The gap of these bands, 1.26 eV, is well under HSE06's, 2.51, so their edges may be other states than the real ones, or have other shapes.", "The remaining notes are on the crystal's structure and ground state.", "In rougher runs, whose k-points may differ, another magnetic order has nearly the lowest one's energy, and a gap in r²SCAN that is about 0.4 eV narrower.", "Without a U, the gap in r²SCAN of a compound with moments on an open d shell can be several times too narrow.", "The ground state leaves out spin–orbit coupling, which is strong on Ru, and can change or remove the moments, and with them the order and any gap."]}, "run_times": {"this_property": ["r²SCAN single point with band energies, 7 runs (40 atoms, 96 k-points, spin-polarised): from 27 s (bands at 7 k-points) to 3.6 min (bands at 320 k-points) on 16 vCPUs (AMD EPYC), summing to 15 min.", "BoltzTraP2, band interpolation and Boltzmann transport (40 atoms, 24 bands, 563 irreducible k-points): 29 s on 4 vCPUs (Intel Xeon).", "Together these used 4.0 vCPU-hours."]}}